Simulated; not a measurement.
{"material": "amorphous W₅₃Zr₂₈Al₁₄Cu₅", "nominal_atomic_percent": {"Al": 14.0, "Cu": 5.0, "W": 53.0, "Zr": 28.0}, "how_its_cells_were_made": "The learned potential PET-MAD-S 1.6 cooled 6 melts of about 100 atoms (starting temperature 3000 to 3300 K) at 33 to 37 K/ps, with its pressure corrected to DFT's, to 45% of their starting temperature, and then to 300 K in a few ps. VASP, in r²SCAN at one k-point, without spin, then relaxed each glass's atoms and volume at 0 K. So fast a quench leaves more disorder than a real glass has, and the composition may really crystallise or unmix.", "cell": "Number 1 of 6. One cell's values scatter about the glass's.", "atoms_in_the_cell": {"Al": 13, "Cu": 5, "W": 51, "Zr": 27}, "structure": {"method": "A learned potential's quench, relaxed in r²SCAN by VASP.", "cubic_cell_side_angstrom": 11.98, "positions_angstrom": {"Al": [[7.1, 8.04, 6.89], [2.45, 8.76, 6.89], [4.4, 5.52, 4.53], [7.79, 7.74, 11.86], [4.89, 10.42, 9.91], [5.17, 11.13, 3.88], [10.08, 2.4, 0.55], [9.54, 11.7, 5.63], [1.46, 8.83, 4.3], [6.62, 2.31, 7.82], [3.99, 5.35, 0.25], [1.66, 4.42, 1.01], [9.04, 1.11, 8.11]], "Cu": [[0.02, 6.36, 1.49], [8.97, 0.35, 10.58], [3.63, 1.81, 5.71], [5.89, 0.39, 5.97], [10.08, 10.85, 9.19]], "W": [[11.97, 7.91, 6.59], [3.39, 8.31, 9.33], [1.9, 6.35, 8.2], [3.23, 3.3, 3.35], [6.55, 2.76, 0.33], [0.79, 2.12, 2.0], [6.19, 0.83, 10.5], [0.97, 2.03, 11.28], [6.31, 8.03, 9.45], [9.05, 5.75, 3.4], [11.52, 6.71, 4.17], [0.42, 11.49, 10.46], [9.8, 4.0, 8.07], [8.8, 5.98, 9.86], [4.55, 6.94, 7.13], [6.43, 5.46, 11.13], [5.14, 3.28, 9.88], [2.2, 6.52, 5.52], [10.9, 2.08, 6.6], [4.92, 9.7, 7.22], [4.31, 5.86, 9.63], [2.53, 9.83, 11.32], [10.98, 1.76, 9.63], [3.12, 0.7, 3.12], [5.65, 1.56, 2.6], [9.61, 7.89, 1.97], [10.72, 9.24, 4.62], [5.7, 2.81, 4.77], [10.21, 4.0, 5.0], [7.58, 0.4, 3.9], [10.52, 7.3, 11.45], [9.71, 10.58, 2.74], [8.25, 2.24, 5.71], [8.16, 3.1, 3.12], [3.05, 10.04, 2.53], [9.68, 9.83, 11.87], [11.27, 6.33, 8.87], [1.87, 11.82, 0.9], [2.57, 3.88, 10.24], [8.9, 8.5, 9.33], [8.34, 8.08, 4.35], [1.21, 4.83, 3.74], [11.11, 11.98, 0.8], [7.21, 10.27, 11.11], [0.2, 4.96, 6.4], [0.46, 3.95, 8.8], [7.32, 10.17, 5.25], [9.65, 9.31, 6.99], [3.2, 0.55, 10.55], [2.45, 10.74, 8.67], [11.01, 4.14, 2.4]], "Zr": [[9.53, 6.52, 6.52], [4.46, 0.68, 8.1], [11.84, 11.25, 7.23], [7.28, 10.84, 8.18], [0.26, 9.19, 1.23], [1.11, 2.27, 5.03], [3.73, 4.1, 7.14], [6.77, 5.13, 8.15], [0.15, 8.9, 9.48], [7.09, 9.7, 2.11], [4.6, 8.46, 4.66], [1.62, 1.55, 8.23], [5.88, 4.45, 2.31], [1.67, 6.73, 11.14], [6.44, 6.98, 2.49], [7.08, 5.24, 5.33], [11.26, 4.52, 11.24], [10.29, 1.46, 3.38], [4.81, 8.13, 0.0], [2.72, 6.94, 2.41], [0.48, 11.45, 3.53], [4.89, 11.41, 0.7], [2.78, 11.31, 5.71], [8.66, 5.04, 0.75], [8.1, 0.42, 1.05], [3.68, 2.35, 0.6], [8.26, 3.11, 10.28]]}}, "density": {"method": "The volume that VASP's r²SCAN gave after the learned potential's quench.", "known_error": "Against 31 measured amorphous metals it was 3% high on average, and its root-mean-square error in a change was 9%.", "g_per_cm3": 12.1}, "resistivity": {"method": "Calculated by the Kubo–Greenwood formula, in r²SCAN without spin, by our plane-wave PAW DFT code, at 500 eV on a shifted 3×3×3 mesh. The formula's delta function is broadened to a half-width of 0.1 eV at 1/e of its height. The conductivity is averaged over the axes. The structure is VASP's relaxed one, with no thermal motion, so the temperature enters only by the Fermi function. Spin–orbit coupling, localisation beyond the cell, and a real sample's impurities, voids and surfaces are left out.", "known_error": "It narrowly missed our bar on 93 measured amorphous metals with under 40% of Mn, Fe and Co. It was about 10% low on average, and the root-mean-square error of the logarithm was 26% (32% among films), against 53% for one constant. By a split made afterwards, the 71 that are based on transition metals give 21% against 28%, with 83% of clearly different pairs in the right order, where our bar is 85%. All ten that measure over 300 µΩ cm came out at 0.4 to 0.7 of that. Only one of the 93 held nitrogen, and none was a boride or phosphide of an early transition metal.", "at_300_k_microohm_cm": 164.0, "at_other_broadenings_microohm_cm": {"0.05 eV": 165.0, "0.2 eV": 160.0, "0.4 eV": 159.0}, "notes_on_the_results": {"cautions": ["Among the checked alloys that were calculated at 100 to 200 µΩ cm, one constant did as well as this method (22%), so a small difference from another such alloy may not be real."]}}, "density_of_states": {"method": "Our sums over the same levels, in r²SCAN without spin, by our plane-wave PAW DFT code, each broadened by exp(−x²/s²) with s = 0.15 eV, and counting both spins.", "known_error": "It wasn't checked against measurements. A measured Sommerfeld coefficient is larger than the bare one, by the electrons' coupling to vibrations and spins.", "at_the_fermi_level_per_ev_and_atom": 0.73}, "run_times": ["r²SCAN ground state and Kubo–Greenwood sums in our DFT code (96 atoms): 311 s on 16 vCPUs (AMD EPYC)."]}